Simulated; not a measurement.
{"fragment": "Rh(CH3C(O)CHC(CH2)O)(C2H4)2", "formula": "RhC9H14O2", "covered_by": "B*, 37 in the cell, or 23.5 a nm²", "face": "Rh(111)", "about": "Part of a network of reactions for the thermal atomic layer deposition of Rh on itself. The slab was cut from the crystal at rev-vdW-DF2's lattice (a = 3.811 Å), and is 6.6 Å thick, with its lowest 50% of atoms held. In rev-vdW-DF2's tests of this slab with Cl, CO and an adatom, a finer k-mesh than the energies' moved an energy of adsorption by up to 0.01 eV (0.6%), a wider cell (where the site was the same) by 0.04 eV (2.1%), and more held layers by 0.06 eV (3.0%), where the percentages are of those energies' mean size. The clean slab has no moment in rev-vdW-DF2, but r²SCAN+rVV10 has a magnetic state that is 3 meV an atom lower, which isn't used.", "method": "Plane-wave PAW DFT in our DFT code. rev-vdW-DF2 made the structures and vibrations, from starts that learned potentials proposed, and r²SCAN+rVV10, optB88-vdW and RPBE are single points on those structures. optB88-vdW is close kin to rev-vdW-DF2, so their agreement shows little. RPBE has no dispersion, so it binds large fragments too weakly, to the slab and to each other. A star marks what is adsorbed. Energies are electronic, with no zero-point energy unless they say so. PET-MAD ran with D3 dispersion. The slab is Rh100, with its lowest 50 atoms held, in a cell of 1.57 nm² by 27.5 Å, with a dipole correction. Its k-mesh is 2×2 shifted for structures and 3×3 for energies, which are extrapolated from a Gaussian smearing of 0.2 eV. Each energy had a search for lower electronic states. rev-vdW-DF2's also tested for a magnet, and the other methods have spin only where it found one. In a bond or a structure the slab's atoms are marked (s) and the layer's (l), and z is from the slab's highest atom under the layer alone. Atoms count as bonded within 1.22 times the sum of their covalent radii plus 0.1 Å, and hollows of different stacking aren't told apart. Wavenumbers are with the slab held still, so by the reduced mass the stretch of a bond to one of its atoms is too low, by up to about half where that atom is much the lighter. The layer is held still too, so the stretch of a heavy atom's bond to one of its light atoms can be several times too low. The layer serves as the surface. Its atoms stay near their places in the lowest arrangement found in which all touch the slab, and none of the slab's moves by over about 1.8 Å. Each energy is taken against that layer alone. Whatever the equation names is added to the whole layer. Whether such a layer would form, or last at a process's temperature, isn't tested here.", "the_layer_alone_in_rev-vdW-DF2": {"copies_by_their_bonds": {"B to 3 Rh": 19, "B to 2 Rh": 11, "B to 1 Rh": 7}, "contacts_of_bonding_length_between_copies": {"B–B": 61}}, "known_errors": ["Against 9 binding energies of H, O and small molecules on Ru, Rh and Ir, derived from measurements, the mean absolute error was 0.33 eV (29% of the mean size) in rev-vdW-DF2, 0.49 (43%) in r²SCAN+rVV10, 0.33 (29%) in optB88-vdW and 0.29 (25%) in RPBE. In rev-vdW-DF2, all of them were too strong. RPBE's error is mostly that of NH₃ and two alkanes, which it binds too weakly or not at all. In rev-vdW-DF2, 7 differences between them of over 0.2 eV (0.61 on average) were 25% off, and 100% had the right sign. So rev-vdW-DF2 missed our pass mark (0.2 eV and 25%, with differences under 50% off and 85% right in sign). Trends between faces are barely tested. No measured case had a halogen, a precursor or a large ligand, or was on Mo or a compound.", "In all 26 whole reactions that were checked against tabulated enthalpies (of metal halides, carbonyls and RuO₄), all four methods put the way from the gaseous precursor to the film too far uphill, by a mean 1.6 to 1.9 eV a molecule (47% to 57% of the mean size). Their spread doesn't show this error, and how it's shared among the steps is unknown.", "That check is of clean faces. Among spectators only two values were checked, water's binding among O on Ru and CO's barrier to burning among O on Rh (with 0.44 of a layer, against the measured 0.5), and the mean absolute error was 0.18 eV (20% of the mean size) in rev-vdW-DF2, 0.33 (37%) in r²SCAN+rVV10, 0.18 (21%) in optB88-vdW and 0.27 (30%) in RPBE. These are too few for a pass.", "A lower arrangement may exist. A fragment that is no step's reactant has seldom had such a start.", "Of 161 random states and tops on covered faces, a search twice as long from another seed found one lower by over 0.1 eV for 29 (18%), by 1.12 eV at most, and only a higher one for 25. It found one for 1 of the 2 that had none.", "In 14 random cases with no spin in the narrower cells, VASP's r²SCAN+rVV10 gave the saddles' heights over their two ends within 0.008 eV of this program's on average (1.0% of their mean size), and 0.04 eV at worst."], "search": "The learned potential PET-MAD relaxed 112 starts, and then 96 changes to the lowest. Another learned potential relaxed the lowest again, with more starts. DFT relaxed 4 of the proposed structures.", "reaction": "Rh(solid) + 9 CH4(g) + 2 H2O(g) → Rh(CH3C(O)CHC(CH2)O)(C2H4)2* + 13 H2(g)", "its_energy_eV": {"covered": {"rev-vdW-DF2": 6.59, "r²SCAN+rVV10": 7.42, "optB88-vdW": 6.34, "RPBE": 10.48, "range": "4.14 eV, 54% of their mean size (1.08 eV without RPBE)", "signs": "agree"}, "clean": {"rev-vdW-DF2": 7.8, "r²SCAN+rVV10": 8.25, "optB88-vdW": 7.59, "RPBE": 11.92}}, "rise_from_the_clean_face_eV": {"rev-vdW-DF2": -1.21, "r²SCAN+rVV10": -0.83, "optB88-vdW": -1.26, "RPBE": -1.43, "range": "0.60 eV, 51% of their mean size (0.43 eV without RPBE)", "signs": "agree"}, "in_rev-vdW-DF2": {"bonded": "Rh to 2 B; C to 1 B (×3); O to 1 B", "bonded_on_the_clean_face": "Rh to 3 Rh; C to 3 Rh; H to 1 Rh; C to 1 Rh (×2); O to 1 Rh", "bonds_to_the_slab_Å": {"Rh1–B(l)": [2.09, 2.22], "C14–B(l)": [1.62], "C19–B(l)": [1.61], "C21–B(l)": [1.62], "O26–B(l)": [1.4]}, "own_bonds_Å": {"Rh1–C2": 2.13, "Rh1–C5": 2.17, "C2–C5": 1.4, "Rh1–C8": 2.28, "Rh1–C11": 2.31, "C8–C11": 1.38, "C14–C17": 1.49, "Rh1–O18": 2.27, "C17–O18": 1.23, "C17–C19": 1.5, "C19–C21": 1.53, "C21–C22": 1.52, "Rh1–O26": 2.16, "C21–O26": 1.51}, "bader_charge_e": -1.97, "bader_charges_e": {"Rh1": 0.52, "C2": -0.07, "C5": -0.07, "C8": -0.07, "C11": -0.1, "C14": -0.51, "C17": 0.91, "O18": -1.13, "C19": -0.53, "C21": -0.19, "C22": 0.03, "O26": -1.26}, "work_function_eV": {"the_layer_alone": 5.29, "with_it": 4.29}, "structure_Å": "Rh1 0.00 0.00 3.50; C2 -1.07 -1.50 4.58; H3 -1.92 -1.85 4.00; H4 -1.32 -1.01 5.52; C5 0.21 -1.99 4.34; H6 0.36 -2.76 3.58; H7 0.98 -1.96 5.12; C8 2.01 0.36 4.52; H9 2.45 1.15 3.92; H10 2.55 -0.59 4.52; C11 1.04 0.65 5.46; H12 0.71 1.67 5.63; H13 0.76 -0.07 6.23; C14 -3.74 2.26 3.96; H15 -4.14 1.52 4.67; H16 -4.07 3.28 4.22; C17 -2.25 2.15 3.90; O18 -1.68 1.20 4.44; C19 -1.61 3.20 3.03; H20 -1.80 4.15 3.57; C21 -0.11 3.23 2.73; C22 0.70 3.89 3.83; H23 1.78 3.75 3.69; H24 0.50 4.97 3.83; H25 0.42 3.49 4.82; O26 0.46 1.85 2.49; B(l) 0.70 -0.84 1.72; B(l) -1.03 -0.70 1.66; B(l) -4.14 1.95 2.42; B(l) -2.48 3.40 1.68; B(l) -0.10 3.84 1.23; B(l) 0.78 1.71 1.13"}, "notes": ["Rh(CH3C(O)CHC(CH2)O)(C2H4)2* is bound differently on the clean face (Rh to 3 Rh; C to 3 Rh; H to 1 Rh; C to 1 Rh (×2); O to 1 Rh), so the two faces' values are of unlike states."], "doubts": ["Some of these results are doubtful; see the notes after them."], "notes_on_the_results": {"doubts": ["Rh(CH3C(O)CHC(CH2)O)(C2H4)2* moves an atom of the slab or the layer by 1.55 Å, so it doesn't simply lie on the face as that was cut."]}, "run_times": ["a search for a fragment's layers with the learned potential PET-MAD (137 atoms): 9,647 s on 16 vCPUs (Intel Xeon).", "anneals by molecular dynamics, and relaxations with a learned potential, and not DFT (137 atoms): 132 s on one shared H100.", "relaxations with a learned potential, and not DFT, 2 runs (137 to 163 atoms): 2 to 39 s each on one shared H100.", "rev-vdW-DF2 relaxation of a slab in our DFT code, 9 runs (137 to 163 atoms): 223 to 3,133 s each on 16 vCPUs (AMD EPYC, Intel Xeon).", "rev-vdW-DF2 single point on a slab in our DFT code, with a search for lower electronic states, 3 runs (137 atoms): 65 to 3,332 s each on 16 vCPUs (AMD EPYC, Intel Xeon).", "a search for a fragment's poses with the learned potential PET-MAD (163 atoms): 3,355 s on 16 vCPUs (Intel Xeon).", "a run of our DFT code that needed more memory, 3 runs (137 to 163 atoms): 1,018 to 1,375 s each on 16 vCPUs (AMD EPYC, Intel Xeon).", "rev-vdW-DF2 single point on a slab in our DFT code, with a search for lower electronic states, 3 runs (137 to 163 atoms): 461 to 1,365 s each on 32 vCPUs (AMD EPYC).", "r²SCAN+rVV10 single point on a slab in our DFT code, with a search for lower electronic states, 3 runs (137 to 163 atoms): 372 to 564 s each on 16 vCPUs (AMD EPYC, Intel Xeon).", "optB88-vdW single point on a slab in our DFT code, with a search for lower electronic states, 3 runs (137 to 163 atoms): 152 to 989 s each on 16 vCPUs (AMD EPYC, Intel Xeon).", "RPBE single point on a slab in our DFT code, with a search for lower electronic states, 3 runs (137 to 163 atoms): 116 to 672 s each on 16 vCPUs (AMD EPYC, Intel Xeon).", "rev-vdW-DF2 force constants of an adsorbate by finite differences in our DFT code, 5 runs (163 atoms): 1,407 to 5,229 s each on 16 vCPUs (AMD EPYC, Intel Xeon)."]}